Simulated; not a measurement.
{"formula": "Ti3Au2In3", "space_group": "P-62m", "property": "orbital make-up of the electronic states", "method": {"name": "r²SCAN, with Löwdin's projections of the states", "program": "our DFT code", "known_error": "In our tests on 61 crystals, our DFT code and VASP agreed within 0.05 eV on a centre and 1 point on a share nine times in ten, but another choice of orbitals often changes a share by 10 to 60% of itself, and typically moves a centre by 0.1 eV, or by 0.3 for an early metal's d and 0.7 for a metal's p."}, "notes": ["Our DFT code projects the states on free atoms' orbitals, made orthogonal by Löwdin's method, and our own script averages over energy, so counts and shares are approximate.", "A shell's centre is the mean energy of the middle 80% of its filled states, over all its element's atoms, and its marks are the means around their 10% and 90% points. Its count includes its share of the bonds, so a formally empty shell has one too.", "Energies are from the Fermi level, and states are counted down to −12 eV, or −17 for Ti 3d, In 5s and In 5p. A shell may have gaps between its marks, so its centre is a mean and needn't be a level. Weight in a distant band can pull a mark far out, and the centre too.", "Densities of states are of both spins, and are converged to about 5%, except beside narrow peaks and in dips. Those at the Fermi level are averaged over about 0.1 eV, so beside a steep edge they take in its tail.", "The rest of the states lies in shells that aren't named, such as most elements' outer s, or in no orbital, as between the atoms. Most metals' empty p shells aren't projected on, so their neighbours' counts and shares take in part of that weight.", "These states are calculated without spin–orbit coupling, which would split Au 5d and In 5p.", "The remaining notes are on the crystal's structure and ground state.", "r²SCAN can give a metal moments that are too large, or that the real one lacks, and can choose the wrong order."], "caution": "The crystal's structure or ground state is in some doubt; see the notes after the results.", "values": {"filled_shells": {"Ti 3d": {"electrons_per_atom": 2.9, "centre_eV": -1.8, "lower_mark_eV": -5.6, "upper_mark_eV": -0.3}, "Au 5d": {"electrons_per_atom": 9.5, "centre_eV": -5.62, "lower_mark_eV": -6.5, "upper_mark_eV": -4.2}, "In 5s": {"electrons_per_atom": 1.2, "centre_eV": -6.16, "lower_mark_eV": -9.0, "upper_mark_eV": -2.5}, "In 5p": {"electrons_per_atom": 2.4, "centre_eV": -3.35, "lower_mark_eV": -7.4, "upper_mark_eV": -0.9}}, "states_at_the_fermi_level_per_eV_per_atom": 0.59, "mean_states_per_eV_per_atom_in_ranges_from_the_fermi_level": {"−1.5 to 0 eV": 0.63, "−0.3 to 0 eV": 0.5, "0 to 0.3 eV": 0.68, "0 to 1.5 eV": 1.16}, "shares_at_the_fermi_level_percent": {"Ti 3d": 71, "In 5p": 13, "Au 5d": 4, "In 5s": 3, "the rest": 8}, "states_at_the_fermi_level_per_eV_per_atom_of_its_element": {"Ti 3d": 1.13, "Au 5d": 0.1, "In 5s": 0.043, "In 5p": 0.21}}, "structure": {"cell": {"a": 7.524, "c": 3.095}, "sites": [["Ti", "3f", 0.3934, 0, 0], ["Au", "2d", "1/3", "2/3", 0.5], ["In", "3g", 0.761, 0, 0.5]], "relaxed_in": "r²SCAN", "starting_structure": "a calculated one from the Alexandria database"}, "ground_state": {"method": "r²SCAN", "program": "our DFT code", "energy_above_hull_meV_per_atom": 20, "magnetic_order": "ferrimagnetic", "kind_of_order_is_decided_in_this_method": false}, "notes_on_the_results": {"notes": ["Within 1.5 eV of the Fermi level the density of states, per eV and atom and averaged over about 0.1 eV, is highest (1.54) at +1.10 eV. Within 1.5 eV of the Fermi level it is lowest (0.33) at −0.35 eV.", "The remaining notes are on the crystal's structure and ground state.", "The magnetic order is undecided, since the lowest states are too close to rank with confidence.", "A non-collinear magnetic order, of which none was calculated, is likely to be lower."]}, "run_times": {"this_property": ["Our DFT code, r²SCAN single point with density of states (8 atoms, 396 k-points, 2,100-point k-mesh for the density of states, spin-polarised): 92 s on 16 vCPUs (AMD EPYC)."]}}